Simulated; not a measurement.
{"formula": "TiTa4Mo", "space_group": "C2/m", "property": "electric field gradients and quadrupole couplings", "method": {"name": "r²SCAN", "program": "dft", "known_error": "In our tests on 74 crystals, 83 quadrupole couplings of various elements lay typically 10% from the measured ones, and within 25% four times in five, though small ones can be far off."}, "notes": ["The gradients are for atoms at rest. Vzz is the tensor's principal value of largest size. A coupling is the size of eQVzz/h, for the isotope's tabulated quadrupole moment Q (Stone, IAEA, INDC(NDS)-0833, 2021). A site's number counts its element's sites in the structure's order.", "Spin–orbit coupling is left out, which can move the gradients at and beside Ta. In our tests it moved some heavy elements' by next to nothing, and Bi's in Bi₂Se₃ by over half."], "caution": "Some of these results are doubtful; see the notes after them.", "values": {"sites": {"Ti": {"Vzz_1e21_V_per_m2": 0.47, "asymmetry": 0.51, "Vzz_axis": "at 35° to its shortest bond (to Ta)", "isotope": "49Ti", "quadrupole_coupling_size_MHz": 2.84, "highest_NQR_line_MHz": 0.591}, "Ta1": {"Vzz_1e21_V_per_m2": 6.96, "asymmetry": 0.95, "isotope": "181Ta", "quadrupole_coupling_size_MHz": 534, "highest_NQR_line_MHz": 103}, "Ta2": {"Vzz_1e21_V_per_m2": -6.14, "asymmetry": 0.24, "isotope": "181Ta", "quadrupole_coupling_size_MHz": 471, "highest_NQR_line_MHz": 100}, "Mo": {"Vzz_1e21_V_per_m2": 3.94, "asymmetry": 0.12, "isotope": "95Mo", "quadrupole_coupling_size_MHz": 2.1, "highest_NQR_line_MHz": 0.627}}}, "structure": {"cell": {"a": 10.3, "b": 3.224, "c": 6.623, "beta": 108.27}, "sites": [["Ti", "2a", 0, 0, 0], ["Ta", "4i", 0.3324, 0, 0.1736], ["Ta", "4i", 0.3426, 0, 0.6607], ["Mo", "2c", 0, 0, 0.5]], "relaxed_in": "r²SCAN", "starting_structure": "a calculated one from the Alexandria database"}, "ground_state": {"method": "r²SCAN", "program": "dft", "energy_above_hull_meV_per_atom": 44, "magnetic_order": "none"}, "notes_on_the_results": {"notes": ["At Ti, a coarser mesh of k-points changes the gradient by 8%.", "At Ta1, Ta2 and Mo, a coarser mesh of k-points may change the gradient by up to a quarter, or by 0.04 × 10²¹ V/m² where it is small.", "Where the asymmetry is near 1, Vzz's sign and axis say little."]}, "run_times": {"this_property": ["r²SCAN single point with electric field gradients, 2 runs (6 atoms): 16 s (1,920 k-points) and 18 s (3,888 k-points) on 16 vCPUs (AMD EPYC)."]}}